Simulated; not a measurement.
{"formula": "EuBiW2O9", "space_group": "Pnma", "property": "relaxed structure and ground state", "method": {"name": "r²SCAN+D3", "program": "dft", "in_general": "The crystal is relaxed with density functional theory in a plane-wave PAW code, using r²SCAN+D3, with spin. That is r²SCAN, a meta-GGA functional, with the D3(BJ) correction for dispersion forces. DFT starts from a learned potential's guess (PET-MAD or PET-OMat) where that lies near the starting structure, and from the starting structure too where the guess goes far. A few collinear magnetic orders are tried wherever a moment survives, and the relaxation keeps the starting symmetry unless such an order lowers it. All this is at 0 K, for perfectly ordered crystals, without zero-point energy, spin–orbit coupling or a Hubbard U. D3 adds an attraction between pairs of atoms, whose strength goes by their elements and their numbers of neighbours. It is used with Becke–Johnson damping and without its three-body term. D4 has one, but its pair terms differ too, since they depend on charges and have other fitted numbers. In the binding between layers, chains or molecules, that difference outweighed the triples in about half of 38 crystals that we compared. For some elements the pairs' strength can change abruptly with the number of neighbours, which put steps of up to 75 meV per atom in the energies of their measured crystals as we scaled the cells. Such steps turned up with Cr, Mn, Fe, Co, Ni, Ge, Mo, Tc, Ru, Pd, In, Sn, W, Re, Tl and Pb, though seldom with some of them.", "caveats": ["r²SCAN puts Eu's filled 4f levels too high, which narrows the gap of a compound of divalent Eu or closes it, and its volume can be 5% too small. It also binds trivalent Eu too weakly, by about 0.6 eV for each Eu atom beyond its usual error, in our test against measurement.", "Spin–orbit coupling, which is left out, may narrow or close this gap. In our tests on 266 insulators with bismuth, pooled over methods from PBE and r²SCAN to hybrids and G₀W₀, it took 0.45 eV off the gap in the median, and up to 1.7."]}, "notes": ["r²SCAN puts Eu's filled 4f levels too high, which narrows the gap of a compound of divalent Eu or closes it, and its volume can be 5% too small. It also binds trivalent Eu too weakly, by about 0.6 eV for each Eu atom beyond its usual error, in our test against measurement.", "The dispersion term of r²SCAN+D3 can change abruptly with an atom's number of neighbours. As we scaled measured crystals' cells, this put steps of up to 8 meV per atom in the energies of some with W. We didn't check this crystal or its elements' references for such a step. One could make its cell and energy wrong."], "caution": "Some of these results are doubtful; see the notes after them.", "values": {"volume_Å3_per_atom": 13.94, "density_g_per_cm3": 7.99, "formation_energy_eV_per_atom": -2.387, "band_gap_eV": 0.4, "least_direct_gap_eV": 0.45, "magnetic_order": "ferromagnetic", "net_spin_moment_μB_per_formula_unit": 6.0, "largest_atomic_spin_moment_μB": 5.92}, "structure": {"cell": {"a": 32.263, "b": 5.645, "c": 3.981}, "sites": [["Eu", "4c", 0.167, 0.25, 0.2341], ["Bi", "4c", 0.0278, 0.25, 0.7985], ["W", "4c", 0.2943, 0.25, 0.2972], ["W", "4c", 0.422, 0.25, 0.7959], ["O", "4c", 0.2403, 0.25, 0.2252], ["O", "4c", 0.2981, 0.25, 0.7447], ["O", "4c", 0.4278, 0.25, 0.2437], ["O", "8d", 0.0282, 0.5217, 0.2363], ["O", "8d", 0.1115, 0.5027, 0.2348], ["O", "8d", 0.1781, 0.0245, 0.7306]], "relaxed_in": "r²SCAN+D3", "starting_structure": "a measured one from the Crystallography Open Database", "before_relaxation": {"space_group": "Pnma", "cell": {"a": 32.295, "b": 5.652, "c": 3.985}, "sites": [["Eu", "4c", 0.1667, 0.25, 0.2364], ["Bi", "4c", 0.0276, 0.25, 0.794], ["W", "4c", 0.294, 0.25, 0.3002], ["W", "4c", 0.422, 0.25, 0.7976], ["O", "4c", 0.2414, 0.25, 0.226], ["O", "4c", 0.2984, 0.25, 0.742], ["O", "4c", 0.4269, 0.25, 0.243], ["O", "8d", 0.0281, 0.5237, 0.2357], ["O", "8d", 0.1114, 0.5047, 0.2329], ["O", "8d", 0.1788, 0.0254, 0.7294]]}}, "measured": ["The calculation began from the structure of COD 7016236 (Li et al., Dalton Transactions, 2011, doi:10.1039/c1dt10460h)."], "notes_on_the_results": {"notes": ["Relaxed EuBiW₂O₉: space group Pnma, 52 atoms in the primitive cell, 13.94 Å³ per atom, 7.99 g/cm³", "Neighbours: Eu has 7 O at 2.29 to 2.40 Å [2 more O at 3.04 Å]. Bi has 6 O (2 at 2.22, 2 at 2.32 and 2 at 2.71 Å) [2 more O at 3.17 Å]. W1 has 5 O (4 at 1.77 to 1.81 and 1 at 2.20 Å) [WO₅ trigonal bipyramid]. W2 has 6 O (3 at 1.78 to 1.79 and 3 at 2.07 to 2.21 Å) [WO₆ octahedron, uneven bonds, angles 77 to 103°]. O1 and O5 have 1 W at 1.77 to 1.78 Å and 1 Eu at 2.29 to 2.36 Å. O2 and O3 have 2 W (1 at 1.79 and 1 at 2.20 to 2.21 Å) (169 to 173° apart). O4 has 1 W at 2.07 Å and 3 Bi (1 at 2.22, 1 at 2.32 and 1 at 2.71 Å). O6 has 1 W at 1.81 Å and 2 Eu at 2.38 and 2.40 Å. The shortest Bi–W distance is 3.43 Å, Eu–W 3.54 Å, Bi–Bi 3.71 Å, Eu–Eu 3.98 Å and W–W 3.98 Å.", "DFT ends in this structure both from the starting structure and from a learned potential's guess.", "Formation energy: −2.387 eV per atom, from distorted bcc Eu (space group Cmme, antiferromagnetic in r²SCAN+D3), rhombohedral Bi (space group R-3m), bcc W (space group Im-3m) and O₂ molecules.", "A moment of about 6 μB marks Eu as trivalent, or nearly so. The real trivalent ion has no moment in its ground state, since its orbital moment, which is left out here, cancels its spin. r²SCAN+D3 also puts its one empty majority-spin 4f level at or just above the Fermi level, which closes any real gap or makes it far too narrow.", "Magnetism: undecided, since the lowest states are too close to rank with confidence. One has opposed spins and no net moment, and the results here are for another, which is ferromagnetic, with a net moment of 6.00 μB per formula unit (μ₀M = 0.386 T). The moments within atomic spheres, whose radii are about 0.4 of each atom's shortest bond and so grow with it, are Eu 5.92 μB.", "This is the lowest state found from ten collinear starts. On the structure relaxed from parallel spins, rougher runs with fewer k-points give the states these energies in meV per Eu, by the share of Eu–Eu pairs that are opposed: parallel, 0; none at 3.98 Å, none at 5.64 Å, none at 6.37 Å and all at 11.29 Å, 0.0; none at 3.98 Å, none at 5.64 Å, half at 6.37 Å and half at 11.29 Å, +0.1; none at 3.98 Å, none at 5.64 Å, all at 6.37 Å and none at 11.29 Å, +0.1; all at 3.98 Å, all at 5.64 Å, half at 6.37 Å and half at 11.29 Å, +0.4. With the full k-points, and relaxed only where that promised a gain, the best other state lies within 0.1 meV per Eu of it. The list leaves out further states, from +0.1 up.", "Band gap (r²SCAN+D3): 0.40 eV, indirect, from a point near k = (0.01, 0.37, 0.5) to a point near k = (0, 0.28, 0.06). Both edges belong to the majority spin. The least direct gap within one spin is 0.45 eV, at a point near k = (0.17, 0.3, 0). Spin–orbit coupling, which is left out, may narrow or close this gap. In our tests on 266 insulators with bismuth, pooled over methods from PBE and r²SCAN to hybrids and G₀W₀, it took 0.45 eV off the gap in the median, and up to 1.7. Here k is in the reciprocal axes of the conventional cell."], "on_the_method": {"caveats": ["A moment of about 6 μB marks Eu as trivalent, or nearly so. The real trivalent ion has no moment in its ground state, since its orbital moment, which is left out here, cancels its spin. r²SCAN+D3 also puts its one empty majority-spin 4f level at or just above the Fermi level, which closes any real gap or makes it far too narrow."]}}, "run_times": {"this_calculation": ["The learned potential PET-OMat, first guess at the structure, which DFT may not use (52 atoms): 15 s on 4 vCPUs (AMD EPYC).", "r²SCAN+D3 single point, 21 runs (spin-polarised): from 21 s (52 atoms, 35 k-points, light settings) to 3.8 min (52 atoms, 128 k-points) on 16 vCPUs, summing to 32 min.", "r²SCAN+D3 relaxation, 2 runs (52 atoms, spin-polarised): 2.2 min (60 k-points, 10 steps) and 2.3 min (20 k-points, 8 steps) on 16 vCPUs.", "r²SCAN+D3 single point with band energies, 2 runs (52 atoms, 60 k-points, spin-polarised): 79 s (bands at 24 k-points) and 2.7 min (bands at 71 k-points) on 16 vCPUs (AMD EPYC).", "s-dftd3, D3 dispersion energies at several volumes (52 atoms): 1 s on 4 vCPUs (AMD EPYC).", "Together these used 11 vCPU-hours."]}}